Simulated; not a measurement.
{"formula": "Sr2Pt(OH)8", "space_group": "P2_1/c", "property": "point defect", "of": {"defect": "Sr vacancy"}, "method": {"name": "r²SCAN supercell at one k-point, searched from several starting structures in PBEsol, corrected for its size, and set against HSE06's band edges", "program": "VASP 6.6.1, with our DFT code for the band edges and the permittivity, and pydefect 0.10.1 for the correction"}, "notes": ["Charges from +2 to −2 were calculated, in a supercell of 114 atoms whose images lie 10.0 Å apart. There, at one mean-value k-point, away from Γ, VASP relaxed 35 defect structures with PBEsol, and then, with r²SCAN, the best at each charge that the defect held. A relaxation stops, often at its first step in the second functional, once it is predicted to gain under 4 meV more in the first or 8 meV in the second, and that gain is counted. One that runs out of steps may have up to 50 meV left. The size correction (after Kumagai and Oba) uses a static permittivity of 6.8 to 9.0 by axis.", "The band edges are HSE06's, by our DFT code, 4.6 eV apart. Aligned by the mean electrostatic potential, HSE06's valence-band top lies 1.00 eV below r²SCAN's, and its conduction-band bottom 0.54 eV above r²SCAN's, whose gap is 3.03 eV with the supercell's settings. These values leave out spin–orbit coupling, which narrows the ground state's gap by 0.02 eV. Unless it is said below, a deep level stays put while those edges move, so its depth changes by that edge's shift.", "Only the nearest neighbours are listed, so longer bonds may be left out.", "The remaining notes are on the crystal's structure and ground state.", "In our tests on compounds of Rh, Ir, Pd, Pt or Au with oxygen or a halogen, the gap in r²SCAN was typically 30 to 50% narrower than HSE06's, which may itself be too wide."], "caution": "Some of these results are doubtful; see the notes after them.", "values": {"stable_charges": null, "transition_levels": null, "formation_energy_with_fermi_level_at_valence_band_top_eV": null, "formation_energy_with_fermi_level_in_mid_gap_eV": null}, "structure": {"cell": {"a": 5.973, "b": 11.013, "c": 5.987, "beta": 113.07}, "sites": [["Sr", "4e", 0.2726, 0.1277, 0.6049], ["Pt", "2a", 0, 0, 0], ["O", "4e", 0.0173, 0.1691, 0.8747], ["O", "4e", 0.118, 0.5616, 0.2478], ["O", "4e", 0.3471, 0.0263, 0.2354], ["O", "4e", 0.4423, 0.7298, 0.4725], ["H", "4e", 0.1471, 0.6924, 0.734], ["H", "4e", 0.2398, 0.6253, 0.3354], ["H", "4e", 0.3643, 0.7396, 0.0751], ["H", "4e", 0.4106, 0.0872, 0.1586]], "relaxed_in": "r²SCAN", "starting_structure": "a calculated one from the Materials Project"}, "ground_state": {"method": "r²SCAN", "program": "our DFT code", "energy_above_hull_meV_per_atom": 0, "magnetic_order": "none"}, "notes_on_the_results": {"notes": ["The defect's levels aren't settled, since at a charge of 0 a run didn't finish or didn't settle.", "The study goes on without counting those runs of the defect, so none of the numbers below is settled. That leaves no calculated state at a charge of 0, though one there may be stable. It may lie far lower, so any formation energy below may be far too high, and any charge beyond those that were calculated is a guess. As the Fermi level rises through the gap, the defect's charge goes from 0 to −1, then −2. (0/−1) isn't settled: at a charge of 0, a state that holds its hole may be missing. (−1/−2) lies 1.97 eV above the valence-band top and 2.60 eV below the conduction-band bottom: its hole traps itself on and around one Pt (one with 6 O neighbours). That comes from the closed shell's own orbital, counted from the band edge, which avoids the self-interaction that spreads such a carrier. This level moves with that edge, so HSE06's shift is no part of its depth. It isn't known whether the defect can turn positive.", "At a charge of −2, one H atom nearby moves 1.5 Å towards the site, and then has 1 O at 0.97 Å, while one other H atom moves 1.0 Å towards the site. At a charge of −1 the defect has the trapped hole. 53% of its orbital is on one Pt, with 40% in all on three O nearby. The Pt's 6 bonds to O, of 2.00 to 2.05 Å, shorten by between 0.01 and 0.09 Å.", "Formation energy, not settled: 1.86 eV with the Fermi level in mid-gap (4.21 eV or less at the valence-band top and −2.71 eV at the conduction-band bottom), under the conditions of growth that favour the defect most, with a chemical potential, counted from the element at 0 K, of −5.85 eV for Sr, in equilibrium with O₂ gas at 1000 K and 1 bar, solid SrPt(OH)₆ (structure by analogy) and solid Sr(OH)₂·8H₂O from the Materials Project. Under the conditions that favour it least, it costs 0.55 eV more. Where the energy is below zero, the defect would form until it had moved the Fermi level.", "At a charge of −1 the defect can capture an electron from the conduction-band bottom, which frees 2.60 eV. Its luminescence isn't settled, since its levels aren't, so these numbers are only for information. The atoms then move, by 2.1 amu^½ Å in mass-weighted distance, and give 0.90 eV to phonons, so the emission peaks at 1.70 eV. Of that relaxation, 0.33 eV is the correction for the cell's size, mostly for the ions' polarisation beyond it. The motion and its forces are only those within the cell. By the forces that set off that motion, the phonons' mean energy is 126 meV, and so the Huang–Rhys factor is 7.1. That makes the band 0.79 eV wide at half its height in the cold, and 0.80 eV at 300 K. The two states' parabolas cross 0.80 eV up, which is the classical barrier to capture without light. Any error in HSE06's gap passes into these energies.", "At a charge of +2 and 0 at least one starting structure didn't settle, or rearranged the whole cell, and is left out. At a charge of 0 or above, the vacancy's holes can bond the anions around it in many ways. So further starting structures brought those anions together, or moved one towards the empty site. The most promising new structures, if any, were also relaxed in r²SCAN, and count where it finds them clearly lower. A still lower one isn't ruled out."], "on_the_method": {"known_error": "This sort of defect wasn't checked systematically, but donors' levels deeper than 0.1 eV were 0.4 eV from measured ones on average, and anion vacancies' 0.6 eV; formation energies were 0.5 eV off for Schottky and Frenkel pairs, nearly all in halides, and a like calculation of neutral oxygen vacancies was 0.8 eV off."}}, "run_times": {"this_property": ["Our DFT code, r²SCAN single point (38 atoms, 24 k-points): 15 s on 4 vCPUs (Intel Xeon).", "Our DFT code, HSE06 single point with band energies (38 atoms, 18 k-points, bands at 4 k-points): 2.6 min on 16 vCPUs (Intel Xeon).", "Our DFT code, r²SCAN single point with band energies (38 atoms, 60 k-points, bands at 4 k-points): 21 s on 16 vCPUs (Intel Xeon).", "Our DFT code, r²SCAN DFPT Γ-point phonons, permittivity and Born charges with their ground state (38 atoms, 24 k-points, further k-points of its own for the field's response): 82 s on 16 vCPUs (Intel Xeon).", "pydefect, finite-size charge corrections, 24 runs: 2 to 4 s each on 4 vCPUs, summing to 62 s.", "Its runs, timed or not, include those on the perfect crystal, and any on an element, but not those behind its hull of competing phases."]}}